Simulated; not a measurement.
{"formula": "AgVTe4", "space_group": "C2/m", "property": "relaxed structure and formation energy", "method": {"name": "r²SCAN+rVV10", "program": "dft"}, "notes": ["A learned potential took the relaxation's first steps, and DFT finished it. No distortion of lower symmetry was looked for, except any that an order of spins or orbitals brings, so the crystal may be unstable against one.", "The values with spin–orbit coupling rest on a further run, with no atom moved and the spins started along c. All the others leave it out.", "The hull is built from a list of measured and predicted phases of these elements, in the same method. Most of those were relaxed by a learned potential and then loosely by DFT, which in a few left the potential's cell as it was.", "In our tests the cohesive energies of 22 transition metals missed by 0.4 eV per atom on average, and a compound carries its elements' errors in proportion.", "The states at the Fermi level are averaged over about 0.1 eV.", "A label such as Te1 counts that element's sites, in the structure's order.", "The formation energy is relative to fcc Ag, bcc V and trigonal Te.", "Our list of phases has no other structure of this formula, so none was compared.", "r²SCAN+rVV10 can give a metal moments that are too large, or that the real one lacks, and can choose the wrong order."], "values": {"formation_energy_eV_per_atom": -0.212, "energy_above_hull_meV_per_atom": 82, "cohesive_energy_eV_per_atom": 3.23, "band_gap_eV": 0.0, "states_at_fermi_level_per_eV_per_atom": 0.21, "unenhanced_sommerfeld_coefficient_mJ_per_K2_per_mol_of_atoms": 0.5, "density_g_per_cm3": 6.71, "volume_Å3_per_atom": 27.59, "magnetic_order": "antiferromagnetic", "kind_of_order_is_decided_in_this_method": true, "net_moment_μB_per_formula_unit": 0.0, "formation_energy_with_spin_orbit_eV_per_atom": -0.208, "band_gap_with_spin_orbit_eV": 0.0, "states_at_fermi_level_with_spin_orbit_per_eV_per_atom": 0.24, "dimensions_of_bonding": 3, "is_polar": false, "nearest_neighbours_Å": {"Ag–Te": 2.7, "V–Te": 2.74}, "neighbours": {"Ag": "6 Te (2 at 2.70 and 4 at 3.08 Å, the nearest two 180° apart) [AgTe₆ octahedron, uneven bonds, angles 77 to 103°]", "V": "6 Te (2 at 2.74 and 4 at 2.76 Å) [VTe₆ octahedron, angles 82 to 98°]", "Te1": "1 Ag at 2.70 Å and 2 V at 2.76 Å", "Te2": "1 V at 2.74 Å, 2 Te at 2.94 Å and 2 Ag at 3.08 Å"}, "shortest_distances_of_other_pairs_Å": {"Ag–Ag": 3.91, "V–V": 3.91}, "lowest_mixture_of_other_formulas": [{"formula": "VTe2", "space_group": "Pa-3", "share_of_atoms": 0.5, "formation_energy_eV_per_atom": -0.547, "structure_is_by_analogy": true}, {"formula": "Ag2Te", "space_group": "P2_1/c", "share_of_atoms": 0.25, "formation_energy_eV_per_atom": -0.081, "structure_is_from": "the Materials Project"}, {"formula": "Te", "share_of_atoms": 0.25}], "energy_above_that_mixture_meV_per_atom": 82}, "structure": {"cell": {"a": 13.396, "b": 3.907, "c": 7.731, "beta": 125.1}, "sites": [["Ag", "2a", 0, 0, 0], ["V", "2d", 0, 0.5, 0.5], ["Te", "4i", 0.116, 0, 0.8068], ["Te", "4i", 0.3476, 0, 0.6291]], "relaxed_in": "r²SCAN+rVV10", "before_relaxation": {"source": "a calculated one from the Alexandria database", "space_group": "C2/m", "cell": {"a": 13.561, "b": 3.908, "c": 7.846, "beta": 125.35}, "sites": [["Ag", "2a", 0, 0, 0], ["V", "2d", 0, 0.5, 0.5], ["Te", "4i", 0.1151, 0, 0.8042], ["Te", "4i", 0.3503, 0, 0.6275]]}}, "notes_on_the_results": {"notes": ["Through its 6 Te, Ag shares edges with 2 Ag and 4 V. Through its 6 Te, V shares edges with 4 Ag and 2 V.", "It has no gap, as the valence and conduction bands overlap, by at least 0.40 eV.", "With spin–orbit coupling it has no gap, as the valence and conduction bands overlap by at least 0.40 eV. Without it there is none, as they overlap by at least 0.40 eV. The two overlaps come from different k-points, so a change in them needn't all be the coupling's."], "on_the_method": {"known_error": "On compounds with a large volume per atom in our tests, it missed measured formation enthalpies by 0.06 eV per atom and volumes by 1.7% on average. Its competing phases and elements may have used any of our builds. Put on one zero, their energies agreed within 0.13 meV per atom in nine of ten, but about one magnetic run in fifty ended in another state."}}, "run_times": {"relaxation_and_ground_state": ["The learned potential PET-OMat, first guess at the structure, which DFT may not use (6 atoms): 12 s on 4 vCPUs (Intel Xeon).", "r²SCAN+rVV10 single point, 2 runs (6 atoms): 10 s (60 k-points, spin-polarised) and 12 s (288 k-points, light settings) on 4 vCPUs.", "r²SCAN+rVV10 single point, 10 runs (spin-polarised): from 8 s (6 atoms, 300 k-points, light settings) to 24 s (12 atoms, 320 k-points) on 16 vCPUs, summing to 2.5 min.", "r²SCAN+rVV10 relaxation (6 atoms, 240 k-points, spin-polarised, 8 steps): 24 s on 16 vCPUs (AMD EPYC).", "r²SCAN+rVV10 single point with band energies, 3 runs (12 atoms, 320 k-points, spin-polarised): from 29 s (bands at 26 k-points) to 67 s (bands at 232 k-points) on 16 vCPUs (AMD EPYC), summing to 2.2 min.", "r²SCAN+rVV10 single point with density of states (12 atoms, 100 k-points, 800-point k-mesh for the density of states, spin-polarised): 38 s on 16 vCPUs (AMD EPYC).", "r²SCAN+rVV10+SOC single point with density of states (12 atoms, 100 k-points, 800-point k-mesh for the density of states): 2.4 min on 16 vCPUs (AMD EPYC).", "r²SCAN+rVV10+SOC single point with band energies (12 atoms, 100 k-points, bands at 13 k-points): 42 s on 16 vCPUs (AMD EPYC).", "Together these used 2.4 vCPU-hours."]}}